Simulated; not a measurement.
{"formula": "MgMn3Ru3P4", "space_group": "P-6m2", "property": "phonon-limited electrical resistivity", "method": {"name": "An attempt at harmonic phonons and their coupling to each spin's electrons by linear response in PBEsol, without spin–orbit coupling", "program": "dft", "known_error": "It leaves out magnons and disorder of the spins, and in our tests it gave 0.24 to 0.79 times the measured resistivities of seven magnets that are ordered at 300 K, and Fe's current a polarisation of 21%, against 77% measured in a film (arXiv:2412.20531)."}, "notes": ["It's in PBEsol since we don't run r²SCAN's linear response on magnets.", "The remaining notes are on the crystal's structure and ground state.", "r²SCAN can give a metal moments that are too large, or that the real one lacks, and can choose the wrong order."], "caution": "Some of these results are doubtful; see the notes after them.", "values": {"resistivity_300K_microohm_cm": null}, "structure": {"cell": {"a": 7.162, "c": 3.35}, "sites": [["Mg", "1a", 0, 0, 0], ["Mn", "3j", 0.5428, 0.4572, 0], ["Ru", "3k", 0.1986, 0.8014, 0.5], ["P", "1c", "1/3", "2/3", 0], ["P", "3k", 0.8237, 0.1763, 0.5]], "relaxed_in": "r²SCAN", "starting_structure": "a calculated one from the Open Quantum Materials Database"}, "ground_state": {"method": "r²SCAN", "program": "dft", "energy_above_hull_meV_per_atom": 21, "magnetic_order": "antiferromagnetic"}, "notes_on_the_results": {"notes": ["No value is given. PBEsol loses or turns 47% of its moments, so the response would be of another state than the ground state's. Either state may be the real one.", "In PBEsol it has an imaginary harmonic phonon, of 30.1i meV at Γ, as folded into the magnetic cell's zone. In this magnetic order the crystal may distort, or be held by its atoms' own motion, or the functional may be wrong. Over the two modes of that frequency, P has 62% of the atoms' mean square displacement, Mn 21% and Ru 16%. That displacement is 65% in the plane of a and b and 35% along c. Of the mean square motion between P and its nearest neighbours (Ru and Mn), 9% is along the bonds and the rest across them. The run stops at the first phonon past about 2.5i meV, so any that it hadn't reached may be more strongly imaginary.", "The run wasn't on the structure given, but on the one to which it relaxes again in PBEsol."]}, "run_times": {"this_property": ["PBEsol single point (22 atoms, 4×4×4 k-mesh, spin-polarised): 31 s on 4 vCPUs (Intel Xeon).", "PBEsol single point (22 atoms, 392 k-points, spin-polarised): 31 s on 16 vCPUs (Intel Xeon).", "PBEsol relaxation (22 atoms, 162 k-points, spin-polarised, 11 steps): 84 s on 16 vCPUs (Intel Xeon).", "PBEsol DFPT electron–phonon coupling with its ground state and Boltzmann resistivity, stopped early after an imaginary phonon (22 atoms, 6×6×6 k-mesh, 2×2×2 q-mesh, spin-polarised): 18 min on 60 vCPUs (Intel Xeon).", "Together these used 18 vCPU-hours."]}}